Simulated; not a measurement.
{"formula": "SrAl2O4", "space_group": "P2_1", "property": "barrier to an ion's migration", "of": {"ion": "Sr", "charge": 2, "mechanism": "interstitial", "path": "the easiest"}, "method": {"name": "r²SCAN in a supercell, on paths from nudged elastic bands in the learned potential PET-MAD", "program": "The DFT code, with UPET 0.3.1 and ASE 3.30 for the paths", "known_error": "For insulators' own interstitials we have compared only four barriers with measurements, and plain r²SCAN was 0.2 to 0.4 eV too low for F in three fluorites, and 0.06 for Ag in AgBr; the highest of those barriers is about 1.0 eV."}, "notes": ["The barrier is the least energy, above the lowest form of one isolated interstitial, at which the hops that were found join into an endless path. The energy to make the interstitial, its binding to other defects, and zero-point motion are left out.", "The supercell has 56 atoms and repeats every 9.6 Å, with the crystal's lattice held. The interstitial is made by adding Sr²⁺, against a uniform background charge, so no polaron goes with it.", "The potential's own figures and the hops' lengths come from structures that the learned potential PET-MAD relaxed and DFT didn't. The potential was trained on r²SCAN, and has no notion of charge.", "Within one search, any second potential only recalculates the energies, with no atom moved, and its figures aren't given here.", "The search follows a limited number of forms and hops, and can miss a lower path.", "Fixed settings of the search for hops, unless a run says otherwise: BFGS relaxes the defect's forms to 0.015 eV/Å or for 150 steps, whichever comes first. Each hop is first relaxed halfway along, in up to 5 of the roomiest ways past the atoms in between. Only hops that may bear on a barrier, and a few more, get a band, by one of those ways. Another way gets one only if its middle lies below that band's top, so a lower way can be missed. A band starts with 5 to 9 images between its ends, and has springs of 1 eV/Å² and the improved tangent. FIRE moves it to 0.3 eV/Å or for 25 steps, and then, with its top image climbing and looser limits for the others, to 0.04 eV/Å or for 80 steps. A band that passes a resting place is split there. A top image that hasn't settled is then moved on its own, by BFGS. A hop is given up if its ends relax to other places, if over 0.12 eV/Å is left on its top image, or if an atom jumps over 2.2 Å between images. In a larger cell BFGS relaxes each form and saddle to 0.01 eV/Å or for 110 steps, with a saddle kept from moving along its unstable mode, or along its band if none is found. It counts as lost there if its fastest atom's distance to one of its 4 nearest neighbours changes by over 0.3 Å. Any band still running 120 minutes into the search is stopped, and so is any relaxation at 180 minutes.", "Fixed settings of the denser bands in PET-MAD: up to 12 hops that still have no saddle, and may decide the easiest path or the barrier that was asked for, get such bands from two starts, and keep the lower. Those have 7 to 35 images between their ends, whatever number the run has set, and springs of 5 eV/Å². FIRE moves them whole for up to 250 steps, and only then do their top images climb, by BFGS. They are given up 220 minutes into the search, and in this potential the search's other two limits on time are 180 minutes longer than usual.", "Fixed settings of DFT's correction of a hop: it takes up to 10 quasi-Newton steps, which start from the potential's force constants and move no atom over 0.2 Å. They end once the next is predicted to change the energy by under 0.02 eV, or 0.06 after the last that is allowed, and that change is added. A saddle whose first forces reach 0.15 eV/Å (rms) is also tested by a step off it, if any step is left.", "The remaining notes are on the crystal's structure and ground state.", "The gap in r²SCAN is typically 20 to 30% too narrow, by our tests."], "caution": "Some of these results are doubtful; see the notes after them.", "structure": {"cell": {"a": 5.164, "b": 8.808, "c": 8.445, "beta": 93.5}, "sites": [["Sr", "2a", 0.199, 0, 0.0303], ["Sr", "2a", 0.2516, 0.9929, 0.4898], ["Al", "2a", 0.2, 0.323, 0.32], ["Al", "2a", 0.2222, 0.3247, 0.7082], ["Al", "2a", 0.2713, 0.6547, 0.2], ["Al", "2a", 0.2883, 0.662, 0.8099], ["O", "2a", 0.0623, 0.1985, 0.8287], ["O", "2a", 0.0979, 0.8276, 0.7941], ["O", "2a", 0.1016, 0.5093, 0.7322], ["O", "2a", 0.1181, 0.275, 0.5131], ["O", "2a", 0.3439, 0.5027, 0.3282], ["O", "2a", 0.3541, 0.6064, 0.0082], ["O", "2a", 0.4083, 0.1769, 0.2687], ["O", "2a", 0.4369, 0.8218, 0.2639]], "relaxed_in": "r²SCAN", "starting_structure": "a measured one from the Crystallography Open Database"}, "values": {"barrier_eV": 1.27, "path_crosses_the_crystal": "along b", "hops_calculated_in_DFT": [{"between": "form B and form B", "atoms_move_by_Å": [2.92, 2.71], "saddle_above_the_lowest_form_eV": 1.27}, {"between": "form A and form A", "atoms_move_by_Å": [3.01, 2.99], "saddle_above_the_lowest_form_eV": 1.39}, {"between": "form B and form B", "atoms_move_by_Å": [3.29, 2.71], "saddle_above_the_lowest_form_eV": 1.47}], "energy_above_the_lowest_form_eV": {"form A": 0.0, "form B": 0.45}, "neighbours_of_the_ion_that_moves_farthest": {"at_the_limiting_saddle": "7 O at 2.36 to 2.73 Å and 5 Al at 2.80 to 3.28 Å", "nearest_other_atom_there": "Al at 3.36 Å", "nearest_O_there_had_they_not_moved": "2.17 to 3.06 Å"}, "by_the_learned_potential_alone": {"barrier_without_size_correction_eV": null, "energies_along_the_limiting_hop_without_size_correction_eV": [0.44, 0.63, 0.95, 1.14, 1.09, 1.04, 0.95, 0.66, 0.44], "limiting_hop_bows_by_Å": 0.2}}, "ground_state": {"method": "r²SCAN", "program": "dft", "energy_above_hull_meV_per_atom": 0, "magnetic_order": "none"}, "notes_on_the_results": {"notes": ["As the potential relaxes it in this supercell, without DFT, the interstitial can rest in several forms. Form A is at (0.31, 0.34, 0.02), with 7 O at 2.43 to 2.80 Å and 5 Al at 2.82 to 3.29 Å. Form B, which is 0.44 eV higher, is at (0.69, 0.17, 0.48), with 6 O at 2.35 to 2.67 Å, 3 Al at 2.81 to 3.12 Å and 3 Sr at 3.11 to 3.49 Å.", "The search found no way from form A onto the endless path that is as low as the path itself, whose forms lie about 0.5 eV or more above that one. That difference is part of the barrier, which therefore suits interstitials that have had time to settle among their forms. One that is already on the path moves more easily.", "The barrier isn't corrected for the strain between the defect and its periodic copies, which is often worth 0.1 eV. The potential's correction, from a cell of 280 atoms (16.3 Å), wasn't applied, since its energies shift there against each other by up to 0.46 eV, which is more than strain would explain, so the cell's size may matter more than usual. With the larger cell's energies, the potential's own barrier would go from 1.14 to 1.31 eV. No elastic band was run there, and its forms and saddles were only relaxed again, so one of them may have turned into another. By a sum over point charges, the charge's interaction with its copies makes the barrier too high by about 0.5 eV divided by the static permittivity, which wasn't calculated.", "On the potential's interstitial and saddle, r²SCAN found forces of 0.15 eV/Å (rms). Relaxing them in r²SCAN moved atoms by up to 0.11 Å. That took 1 step for the interstitial and 1 step for the saddle.", "Of 41 candidate hops, the potential has a finished band for 35. The search dropped 1 of the 41 beforehand, for lying over about 5 eV halfway or for sliding to another resting place. With no correction for the cell's size, it has the limiting hop's top at 1.14 eV. The lowest hops that this calculation left to the potential are one from form A to form A, in which 2 atoms move together, by 3.01 and 2.98 Å, with its top at 1.56 eV; one from form B to form B, in which 2 atoms move together, by 3.29 and 2.92 Å, at 1.58 eV; one from form A to form A, in which 2 atoms move together, by 2.99 and 2.98 Å, at 1.58 eV. Those with no finished band include one from form A to form B, in which 2 atoms move, by 5.20 and 2.71 Å, whose roughly relaxed middle lies at 1.02 eV.", "No barrier is given for all three directions, since the search in the learned potential failed to reach the saddle of a hop that may decide the barrier, and a second search, in PET-OMat, gave no sound path either.", "The potential's own barrier has no value, since the interstitial's forms shift against each other by 0.22 eV between supercells of 56 and 280 atoms. Taken as they stand, its energies give 1.14 eV in this supercell."]}, "run_times": {"this_property": ["The learned potential PET-MAD, relaxations and nudged elastic bands for an interstitial's hops, then single points of the smaller cell in PET-OMat (57 atoms, at least 35 paths, minima and saddles relaxed again with 281 atoms): 4.9 h on 16 vCPUs (AMD EPYC).", "The learned potential PET-MAD, finite-difference Hessian to precondition DFT's steps, 5 runs (57 atoms): 46 to 72 s each on 4 vCPUs (AMD EPYC), summing to 5.0 min.", "r²SCAN single point, 14 runs (57 atoms, 1 k-point, charged cell): 14 to 19 s each on 4 vCPUs (AMD EPYC), summing to 3.8 min.", "Together these used 79 vCPU-hours."]}}